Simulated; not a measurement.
{"formula": "Dy5Mg24", "space_group": "I-43m", "property": "optical response and colour of a metal", "method": {"name": "r²SCAN", "program": "our DFT code", "known_error": "In our tests on 21 metals, its reflectance near 633 nm missed the measured one by 4 percentage points in the median, but by 19 to 28 in copper, TiN and AuAl₂, and in an earlier test by 38 in VN."}, "notes": ["The spectrum is that of independent particles, without local fields or spin–orbit coupling. The free electrons' damping isn't calculated, but taken as 0.1 eV. The transitions between bands are smeared by 0.1 eV, and their lifetimes, which would smooth peaks and dips, are left out.", "A reflectance is a flat surface's at normal incidence, and the colour is that of its mirror reflection in daylight. They and ε are means over polarisations. The film is free-standing and has that mean ε, and the sunlight is AM1.5G. The sphere is far smaller than the wavelength, and a value for a range is a mean over photon energy. The dip is the lowest clear local minimum from 390 to 750 nm, and its place is only rough.", "The 4f electrons of Dy are held in the core, so every transition from or to them is missing.", "The lowest plasmon is taken as the first energy at which ε₁ rises through zero with an ε₂ under 2, or under 5 if that zero is sharp. The strongest peak of energy loss can lie far higher. Over 8 eV ε₁ often grazes zero, so the plasmon can be many eV wide, and another zero could have counted. Its energy hasn't been tested against measurement.", "The remaining notes are on the crystal's structure and ground state.", "Dy is calculated as trivalent, with its 4f electrons held in the core, so their moment and levels are left out. Its PAW file is pslibrary's, regenerated with an added f projector that was set by agreement with VASP."], "values": {"unscreened_plasma_energy_of_free_electrons_eV": 2.71, "lowest_plasmon_eV": 11.28, "interband_onset_eV": null, "reflectance_percent": {"450 nm": 70, "550 nm": 69, "633 nm": 75, "650 nm": 75}, "permittivity_at_633_nm": {"ε1": -18, "ε2": 17}, "dip_in_reflectance": {"wavelength_nm": 500, "reflectance_percent": 66}, "interband_ε2": {"0.5 eV": 129, "0.75 eV": 79, "1 eV": 42, "1.25 eV": 34, "1.5 eV": 29, "2 eV": 16, "3 eV": 8.4, "5 eV": 2.7}, "plasmonic_quality_−ε1/ε2_at_633_nm": 1.0, "colour_CIELAB": {"L*": 87, "a*": 5, "b*": 1, "C*": 5}, "sunlight_absorbed_by_an_opaque_piece_percent": 27, "daylight_through_a_10_nm_film_percent": 26, "absorption_of_a_small_sphere_in_water_um2_per_um3": {"400 to 700 nm": 14, "700 to 1350 nm": 3.6}, "mean_interband_ε2_from_800_to_2500_nm": 56}, "structure": {"cell": {"a": 11.227}, "sites": [["Dy", "2a", 0, 0, 0], ["Dy", "8c", 0.187, 0.187, 0.187], ["Mg", "24g", 0.0901, 0.0901, 0.7188], ["Mg", "24g", 0.1435, 0.1435, 0.4677]], "relaxed_in": "r²SCAN", "starting_structure": "a calculated one from the Materials Project"}, "ground_state": {"method": "r²SCAN", "program": "our DFT code", "energy_above_hull_meV_per_atom": 8, "magnetic_order_without_4f_moments": "none"}, "notes_on_the_results": {"notes": ["With the transitions between bands, the lowest plasmon lies at 11.28 eV, where the mean ε₁ rises through zero and ε₂, with the free electrons' part, is 0.14.", "The mean ε₂ of the transitions between bands is already over 1 at 0.3 eV, the lowest energy that is looked at, so no onset is given. A clear window, in which it stays under 1 just above the plasmon, is looked for only where the plasmon lies under 5 eV.", "The absorption of a small sphere of it in water has no strong, clear peak between 0.5 and 5 eV, but rises to 198 μm² per μm³ by 5 eV. The sphere's plasmon needs ε₁ near −3.5 and a small ε₂."]}, "run_times": {"this_property": ["Our DFT code, r²SCAN single point with independent-particle optics (29 atoms, 5×5×5 k-mesh, 372 bands, k·p interpolation between the k-points): 83 s on 16 vCPUs (AMD EPYC)."]}}